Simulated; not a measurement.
{"formula": "Sc2Zr2CBi2", "space_group": "I4/mmm", "property": "electric field gradients and quadrupole couplings", "method": {"name": "r²SCAN", "program": "dft", "known_error": "In our tests on 74 crystals, 83 quadrupole couplings of various elements lay typically 10% from the measured ones, and within 25% four times in five, though small ones can be far off."}, "notes": ["The gradients are for atoms at rest. Vzz is the tensor's principal value of largest size. A coupling is the size of eQVzz/h, for the isotope's tabulated quadrupole moment Q (Stone, IAEA, INDC(NDS)-0833, 2021, and for Bi arXiv:2503.19488). The gradients are calculated with harder PAW data than usual, which can change the gradients at elements other than Bi by about a tenth.", "Spin–orbit coupling is left out, which can move the gradients at and beside Bi. In our tests it moved some heavy elements' by next to nothing, and Bi's in Bi₂Se₃ by over half."], "caution": "Some of these results are doubtful; see the notes after them.", "values": {"sites": {"Sc": {"Vzz_1e21_V_per_m2": -5.31, "asymmetry": 0.0, "isotope": "45Sc", "quadrupole_coupling_size_MHz": 28.2, "highest_NQR_line_MHz": 6.05}, "Zr": {"Vzz_1e21_V_per_m2": -26.8, "asymmetry": 0.08, "isotope": "91Zr", "quadrupole_coupling_size_MHz": 114, "highest_NQR_line_MHz": 34.1}, "C": {"Vzz_1e21_V_per_m2": 1.14, "asymmetry": 0.0}, "Bi": {"Vzz_1e21_V_per_m2": -9.34, "asymmetry": 0.0, "Vzz_axis": "along c (towards a neighbouring Sc)", "isotope": "209Bi", "quadrupole_coupling_size_MHz": 95.3, "highest_NQR_line_MHz": 15.9}}}, "structure": {"cell": {"a": 4.512, "c": 15.277}, "sites": [["Sc", "4e", 0, 0, 0.1501], ["Zr", "4c", 0, 0.5, 0], ["C", "2a", 0, 0, 0], ["Bi", "4e", 0, 0, 0.3512]], "relaxed_in": "r²SCAN", "starting_structure": "a calculated one from the Alexandria database"}, "ground_state": {"method": "r²SCAN", "program": "dft", "energy_above_hull_meV_per_atom": 114, "magnetic_order": "none"}, "notes_on_the_results": {"notes": ["By Löwdin's projections, Bi's p orbital along the axis of Vzz holds 1.32 electrons, and the two across it 1.30 each on average. These counts move charge from anions to cations, so they compare only between sites with like neighbours, and to about 0.03 electron. In our tests an imbalance of under 0.2 electron followed the gradient poorly.", "At Sc, Zr and C, a coarser mesh of k-points may change the gradient by up to a quarter, or by 0.04 × 10²¹ V/m² where it is small."]}, "run_times": {"this_property": ["r²SCAN single point with electric field gradients (7 atoms, 2,700 k-points, 800 eV cutoff): 36 s on 16 vCPUs (Intel Xeon).", "r²SCAN single point with electric field gradients (7 atoms, 1,200 k-points, 800 eV cutoff): 68 s on 4 vCPUs (Intel Xeon).", "r²SCAN single point (7 atoms, 576 k-points): 27 s on 4 vCPUs (Intel Xeon).", "Together these used 16 vCPU-minutes."]}}